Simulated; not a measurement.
{"formula": "LaRh4Zn8", "space_group": "I4/mmm", "property": "Bader charges", "method": {"name": "r²SCAN, with Bader's analysis of the density", "program": "our DFT code", "known_error": "In our tests on over 100 crystals, our DFT code's and VASP's mean charges of an element differed by 0.01 e in the median, and by about 0.3 e at most, in perchlorates, where our DFT code's match a calculation with all the electrons."}, "notes": ["A Bader charge is not an oxidation state: in a salt it's usually smaller, and in an alloy it also counts how the atoms share the space.", "Our own script averages the atoms' charges, and gives any maximum of the density on a bond between two like atoms of a non-metal or metalloid to those atoms.", "Electrons between the atoms, as in an electride, count as an atom's unless the density has a maximum there."], "structure": {"cell": {"a": 8.539, "c": 5.586}, "sites": [["La", "2a", 0, 0, 0], ["Rh", "8f", 0.25, 0.25, 0.25], ["Zn", "8i", 0.3458, 0, 0], ["Zn", "8j", 0.2715, 0.5, 0]], "relaxed_in": "r²SCAN", "starting_structure": "a calculated one from the Alexandria database"}, "values": {"mean_charges_e": {"La": 1.53, "Rh": -0.76, "Zn": 0.19}, "mean_basin_volumes_Å3": {"La": 20.4, "Rh": 18.3, "Zn": 13.7}}, "ground_state": {"method": "r²SCAN", "program": "our DFT code", "energy_above_hull_meV_per_atom": 73, "magnetic_order": "none"}, "run_times": {"this_property": ["Our DFT code, r²SCAN single point with Bader charges (13 atoms, 500 k-points): 60 s on 4 vCPUs (AMD EPYC)."]}}